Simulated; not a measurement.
{"pair": "K–Pt", "atomic_numbers": [19, 78], "series": ["Short-range repulsion between K and another atom", "Short-range repulsion between Pt and another atom"], "about": "The energy of two neutral atoms as they're pushed together, over that of the separate atoms in the same method. It sets how an ion scatters and slows in plasma etching, sputtering and implantation. Each value is that of the lowest electronic state found with the nuclei at rest. A real collision can be too fast to stay in that state, and can eject electrons, and in a solid the neighbours change the last few eV.", "method": "All-electron calculations in PySCF, spin-unrestricted, with scalar relativity (spin-free X2C), Gaussian nuclei, density fitting and no spin–orbit coupling. The basis is Dyall's uncontracted all-electron triple-zeta one, to which we added even-tempered diffuse functions, and d and f functions in its gaps. It has no counterpoise correction. Of the functionals, r²SCAN is the main one, and only ωB97M-V has a term for dispersion.", "search": "At each distance r²SCAN searched the spins and the numbers of filled σ, π, δ and φ orbitals, in the like double-zeta basis, with real orbitals and the symmetry C2v. It moved one electron at a time, tried the neighbouring distances' configurations and orbitals, and tried opposite spins on the two atoms. The other methods ranked up to twelve of its configurations within 2 eV of its lowest, in that basis. Its own lowest few and each of theirs were then run in the triple-zeta basis, where each method gives its lowest. They all start from r²SCAN's orbitals, so they can miss a state that it puts higher or lacks, as where Hartree–Fock would part the two spins further, or slide into another of the same symmetry. No solution's stability was tested, so one may be a saddle point, and too high. For each free atom, up to eight within 2 eV were run in every method. A d-block atom was also run from every high-spin filling of its s and d orbitals, and of their hybrids. Under about 100 eV, Hartree–Fock then made a like search of its own for the pair, and gives the lower of its two results. MP2 and CCSD(T) weren't run on that search's states.", "correlated_methods": "CCSD(T) is unrestricted MP2 in the triple-zeta basis, plus the difference between CCSD(T) and MP2 in the double-zeta one, without its highest empty orbitals. For the pair it's the lowest over the configurations that are lowest in r²SCAN, ωB97M-V or MP2. A run with an amplitude over 0.6 has broken down, and isn't counted, for the pair or for an atom. CCSD(T) also needs the same Hartree–Fock determinant in both bases. So under 100 eV it isn't given where a jump in the difference between their MP2 correlation energies suggests otherwise, as at about 0.2% of points. MP2 and CCSD(T) correlate the outer 41 of the 97 electrons, and are given only at distances where a gap still lies between those and the rest. In MP2 tests of four heavy pairs that freeze shallow shells, that raised the repulsion by up to 4% at 20 to 110 eV, and by up to 16% at a few eV.", "formulas": "ZBL, Kr–C and Molière aren't calculations of this pair. They're the general screened Coulomb formulas that simulators of sputtering and implantation use, with the last two on Firsov's screening length, as in SDTrimSP's manual (Mutzke et al., report IPP 2019-02).", "numerical_checks": "A sample of 89 pairs was searched again, about twice as widely. Atoms with open d shells are the hardest to search, and there is one such atom in 39 of those pairs, and two in 14. Of the sample's 1845 distances, the second search was over 0.05 eV lower at 5 (at worst by 0.08 eV, for Mg–La at 2.2 Å, or 4% of its energy of 2.11 eV), and the first at 4 (at worst by 0.12 eV, for Br–Zr at 2 Å, or 7.1% of its energy of -1.67 eV). At 24 test geometries of 12 pairs, a much finer grid, exact integrals on the same density, and dropping fewer nearly dependent functions each moved r²SCAN's repulsion by at most 0.004 eV, and at most 0.7%.", "lab_check": "This sort of pair hasn't been checked against measurements, which we have only for pairs of noble gases. Pairs of noble gases missed our check against 26 curves of 14 pairs, which were fitted to the scattering of fast beams between 1954 and 1974, and mostly come from one review (Leonas, Sov. Phys. Usp. 15, 266 (1973)). At the middles of those curves, from 0.4 to 78 eV, r²SCAN's closest approach is off by a mean 5.4% (the mark was 5%, the signed mean is +3.7% and the worst 13%), CCSD(T)'s by 5.4% and the ZBL formula's by 9.7%. In its changes between pairs, of a mean 0.61 Å, r²SCAN is off by 21% (the mark was a third), with the right sign in 219 of the 222 over 0.1 Å.", "doubts": ["All the methods lack spin–orbit coupling, which is strong in Pt. In rough tests of six pairs with W, Pt, Pb or Bi (smeared r²SCAN without spin, in the double-zeta basis), it raised the repulsion by 8 to 48% at 2 to 5 eV, and moved it by up to 5% near 35 eV, and by at most 0.6% over 200 eV. So the last few eV are probably too low, and the free atom's spin needn't be the real one's."], "free_atoms_in_r²SCAN": {"K": {"spin": 1, "highest_filled_level_eV": -2.59}, "Pt": {"spin": 2, "highest_filled_level_eV": -5.54}}, "energies_eV": [{"distance_Å": 0.3, "r²SCAN": 8506.1, "LDA": 8487.9, "PBE0": 8502.1, "ωB97M-V": 8506.1, "Hartree–Fock": 8512.2, "ZBL": 9172.6, "Kr–C": 8512.9, "Molière": 9055.3}, {"distance_Å": 0.35, "r²SCAN": 5712.0, "LDA": 5695.9, "PBE0": 5708.9, "ωB97M-V": 5712.4, "Hartree–Fock": 5719.4, "ZBL": 6152.1, "Kr–C": 5687.9, "Molière": 6331.7}, {"distance_Å": 0.4, "r²SCAN": 3944.1, "LDA": 3930.5, "PBE0": 3941.8, "ωB97M-V": 3944.6, "Hartree–Fock": 3951.2, "MP2": 3945.7, "CCSD(T)": 3947.0, "ZBL": 4270.2, "Kr–C": 3924.5, "Molière": 4565.1}, {"distance_Å": 0.45, "r²SCAN": 2783.0, "LDA": 2771.6, "PBE0": 2781.5, "ωB97M-V": 2783.7, "Hartree–Fock": 2789.7, "MP2": 2782.4, "CCSD(T)": 2784.2, "ZBL": 3046.5, "Kr–C": 2779.0, "Molière": 3364.0}, {"distance_Å": 0.5, "r²SCAN": 2012.4, "LDA": 2002.7, "PBE0": 2011.5, "ωB97M-V": 2013.3, "Hartree–Fock": 2018.7, "MP2": 2010.8, "CCSD(T)": 2012.9, "ZBL": 2222.7, "Kr–C": 2010.6, "Molière": 2519.0}, {"distance_Å": 0.6, "r²SCAN": 1124.2, "LDA": 1116.5, "PBE0": 1123.8, "ωB97M-V": 1125.3, "Hartree–Fock": 1130.8, "MP2": 1122.9, "CCSD(T)": 1125.0, "ZBL": 1246.6, "Kr–C": 1108.2, "Molière": 1461.2}, {"distance_Å": 0.7, "r²SCAN": 657.6, "LDA": 651.3, "PBE0": 657.5, "ωB97M-V": 658.7, "Hartree–Fock": 664.5, "MP2": 656.5, "CCSD(T)": 658.4, "ZBL": 736.8, "Kr–C": 644.1, "Molière": 874.5}, {"distance_Å": 0.8, "r²SCAN": 388.4, "LDA": 383.4, "PBE0": 388.5, "ωB97M-V": 389.4, "Hartree–Fock": 394.4, "MP2": 387.1, "CCSD(T)": 389.0, "ZBL": 452.8, "Kr–C": 389.1, "Molière": 534.9}, {"distance_Å": 0.9, "r²SCAN": 234.0, "LDA": 230.0, "PBE0": 234.2, "ωB97M-V": 235.0, "Hartree–Fock": 239.6, "MP2": 232.6, "CCSD(T)": 234.6, "ZBL": 286.9, "Kr–C": 241.8, "Molière": 332.5}, {"distance_Å": 1.0, "r²SCAN": 144.5, "LDA": 141.2, "PBE0": 144.8, "ωB97M-V": 145.5, "Hartree–Fock": 149.8, "MP2": 143.3, "CCSD(T)": 145.2, "ZBL": 186.4, "Kr–C": 153.6, "Molière": 209.3}, {"distance_Å": 1.1, "r²SCAN": 90.77, "LDA": 88.01, "PBE0": 91.14, "ωB97M-V": 91.8, "Hartree–Fock": 95.92, "MP2": 89.85, "CCSD(T)": 91.56, "ZBL": 123.8, "Kr–C": 99.07, "Molière": 133.1}, {"distance_Å": 1.2, "r²SCAN": 57.22, "LDA": 54.82, "PBE0": 57.62, "ωB97M-V": 58.26, "Hartree–Fock": 62.19, "MP2": 56.5, "CCSD(T)": 58.07, "ZBL": 83.83, "Kr–C": 64.71, "Molière": 85.32}, {"distance_Å": 1.3, "r²SCAN": 35.7, "LDA": 33.58, "PBE0": 36.11, "ωB97M-V": 36.72, "Hartree–Fock": 40.42, "MP2": 35.11, "CCSD(T)": 36.53, "ZBL": 57.78, "Kr–C": 42.67, "Molière": 55.09}, {"distance_Å": 1.4, "r²SCAN": 21.77, "LDA": 19.89, "PBE0": 22.19, "ωB97M-V": 22.75, "Hartree–Fock": 26.2, "MP2": 21.28, "CCSD(T)": 22.55, "ZBL": 40.47, "Kr–C": 28.36, "Molière": 35.78}, {"distance_Å": 1.5, "r²SCAN": 12.79, "LDA": 11.12, "PBE0": 13.23, "ωB97M-V": 13.71, "Hartree–Fock": 16.94, "MP2": 12.37, "CCSD(T)": 13.51, "ZBL": 28.76, "Kr–C": 18.96, "Molière": 23.36}, {"distance_Å": 1.6, "r²SCAN": 7.07, "LDA": 5.573, "PBE0": 7.519, "ωB97M-V": 7.932, "Hartree–Fock": 10.97, "MP2": 6.701, "CCSD(T)": 7.725, "ZBL": 20.72, "Kr–C": 12.75, "Molière": 15.31}, {"distance_Å": 1.8, "r²SCAN": 1.257, "LDA": 0.02, "PBE0": 1.711, "ωB97M-V": 1.998, "Hartree–Fock": 4.747, "MP2": 0.95, "CCSD(T)": 1.771, "ZBL": 11.14, "Kr–C": 5.832, "Molière": 6.66}, {"distance_Å": 2.0, "r²SCAN": -0.926, "LDA": -1.977, "PBE0": -0.495, "ωB97M-V": -0.307, "Hartree–Fock": 2.225, "MP2": -1.209, "CCSD(T)": -0.543, "ZBL": 6.232, "Kr–C": 2.704, "Molière": 2.932}, {"distance_Å": 2.2, "r²SCAN": -1.719, "LDA": -2.617, "PBE0": -1.318, "ωB97M-V": -1.215, "Hartree–Fock": 1.069, "MP2": -1.741, "CCSD(T)": -1.424, "ZBL": 3.594, "Kr–C": 1.267, "Molière": 1.304}], "closest_approach": {"about": "The turning point of a head-on collision with that energy in the centre-of-mass frame, by interpolating each method's energies.", "values": [{"energy_eV": 1, "distance_Å": {"r²SCAN": 1.816, "LDA": 1.746, "PBE0": 1.846, "ωB97M-V": 1.865, "MP2": 1.797, "CCSD(T)": 1.848, "ZBL": 2.698, "Kr–C": 2.263, "Molière": 2.266}, "formulas'_errors_in_%_of_r²SCAN's_distance": {"ZBL": 48.6, "Kr–C": 24.6, "Molière": 24.8}, "of_the_methods_but_Hartree–Fock": {"spread_in_%_of_r²SCAN's_distance": 6.6, "against_ZBL": "all stop the atoms closer together"}}, {"energy_eV": 3, "distance_Å": {"r²SCAN": 1.717, "LDA": 1.669, "PBE0": 1.735, "ωB97M-V": 1.75, "Hartree–Fock": 1.92, "MP2": 1.705, "CCSD(T)": 1.74, "ZBL": 2.268, "Kr–C": 1.973, "Molière": 1.994}, "formulas'_errors_in_%_of_r²SCAN's_distance": {"ZBL": 32.1, "Kr–C": 14.9, "Molière": 16.2}, "of_the_methods_but_Hartree–Fock": {"spread_in_%_of_r²SCAN's_distance": 4.7, "against_ZBL": "all stop the atoms closer together"}}, {"energy_eV": 10, "distance_Å": {"r²SCAN": 1.543, "LDA": 1.517, "PBE0": 1.551, "ωB97M-V": 1.559, "Hartree–Fock": 1.622, "MP2": 1.536, "CCSD(T)": 1.555, "ZBL": 1.836, "Kr–C": 1.662, "Molière": 1.702}, "formulas'_errors_in_%_of_r²SCAN's_distance": {"ZBL": 19.0, "Kr–C": 7.7, "Molière": 10.3}, "of_the_methods_but_Hartree–Fock": {"spread_in_%_of_r²SCAN's_distance": 2.7, "against_ZBL": "all stop the atoms closer together"}}, {"energy_eV": 30, "distance_Å": {"r²SCAN": 1.336, "LDA": 1.322, "PBE0": 1.339, "ωB97M-V": 1.343, "Hartree–Fock": 1.369, "MP2": 1.332, "CCSD(T)": 1.341, "ZBL": 1.487, "Kr–C": 1.386, "Molière": 1.441}, "formulas'_errors_in_%_of_r²SCAN's_distance": {"ZBL": 11.3, "Kr–C": 3.8, "Molière": 7.9}, "of_the_methods_but_Hartree–Fock": {"spread_in_%_of_r²SCAN's_distance": 1.5, "against_ZBL": "all stop the atoms closer together"}}, {"energy_eV": 100, "distance_Å": {"r²SCAN": 1.079, "LDA": 1.073, "PBE0": 1.08, "ωB97M-V": 1.081, "Hartree–Fock": 1.091, "MP2": 1.077, "CCSD(T)": 1.081, "ZBL": 1.154, "Kr–C": 1.098, "Molière": 1.164}, "formulas'_errors_in_%_of_r²SCAN's_distance": {"ZBL": 7.0, "Kr–C": 1.7, "Molière": 7.9}, "of_the_methods_but_Hartree–Fock": {"spread_in_%_of_r²SCAN's_distance": 0.8, "against_ZBL": "all stop the atoms closer together"}}, {"energy_eV": 300, "distance_Å": {"r²SCAN": 0.85, "LDA": 0.848, "PBE0": 0.851, "ωB97M-V": 0.851, "Hartree–Fock": 0.854, "MP2": 0.85, "CCSD(T)": 0.851, "ZBL": 0.89, "Kr–C": 0.854, "Molière": 0.922}, "formulas'_errors_in_%_of_r²SCAN's_distance": {"ZBL": 4.6, "Kr–C": 0.4, "Molière": 8.4}, "of_the_methods_but_Hartree–Fock": {"spread_in_%_of_r²SCAN's_distance": 0.4, "against_ZBL": "all stop the atoms closer together"}}, {"energy_eV": 1000, "distance_Å": {"r²SCAN": 0.621, "LDA": 0.62, "PBE0": 0.621, "ωB97M-V": 0.622, "Hartree–Fock": 0.623, "MP2": 0.621, "CCSD(T)": 0.621, "ZBL": 0.641, "Kr–C": 0.618, "Molière": 0.673}, "formulas'_errors_in_%_of_r²SCAN's_distance": {"ZBL": 3.1, "Kr–C": -0.5, "Molière": 8.4}, "of_the_methods_but_Hartree–Fock": {"spread_in_%_of_r²SCAN's_distance": 0.3, "against_ZBL": "all stop the atoms closer together"}}, {"energy_eV": 3000, "distance_Å": {"r²SCAN": 0.4389, "LDA": 0.4383, "PBE0": 0.4388, "ωB97M-V": 0.439, "Hartree–Fock": 0.4393, "MP2": 0.4389, "CCSD(T)": 0.439, "ZBL": 0.4524, "Kr–C": 0.4386, "Molière": 0.4695}, "formulas'_errors_in_%_of_r²SCAN's_distance": {"ZBL": 3.1, "Kr–C": -0.1, "Molière": 7.0}, "of_the_methods_but_Hartree–Fock": {"spread_in_%_of_r²SCAN's_distance": 0.1, "against_ZBL": "all stop the atoms closer together"}}]}, "momentum_transfer_cross_section": {"about": "The classical scattering integral of 1 − cos θ over the impact area, at that energy in the centre-of-mass frame, by our own quadrature. A calculated curve counts only where it's positive, so the pair's attraction is left out. The nuclear stopping is the energy that the moving atom loses to one at rest, integrated over the impact area, and so is that area times half its loss in a head-on collision. It's for the elements' mean masses, and leaves out electronic stopping.", "values": [{"energy_eV": 100, "area_Å²": {"r²SCAN": 4.22, "LDA": 4.17, "PBE0": 4.22, "ωB97M-V": 4.24, "MP2": 4.2, "CCSD(T)": 4.24, "ZBL": 4.87, "Kr–C": 4.37, "Molière": 4.84}, "formulas'_errors_in_%_of_r²SCAN's_area": {"ZBL": 15.5, "Kr–C": 3.6, "Molière": 14.8}, "nuclear_stopping": {"K on Pt": {"energy_in_the_laboratory_eV": 120, "eV_Å²": {"r²SCAN": 141.0, "ZBL": 163.0}}, "Pt on K": {"energy_in_the_laboratory_eV": 599, "eV_Å²": {"r²SCAN": 703.0, "ZBL": 812.0}}}}, {"energy_eV": 300, "area_Å²": {"r²SCAN": 2.69, "LDA": 2.67, "PBE0": 2.69, "ωB97M-V": 2.69, "MP2": 2.68, "CCSD(T)": 2.69, "ZBL": 2.97, "Kr–C": 2.73, "Molière": 3.13}, "formulas'_errors_in_%_of_r²SCAN's_area": {"ZBL": 10.5, "Kr–C": 1.5, "Molière": 16.7}, "nuclear_stopping": {"K on Pt": {"energy_in_the_laboratory_eV": 360, "eV_Å²": {"r²SCAN": 269.0, "ZBL": 297.0}}, "Pt on K": {"energy_in_the_laboratory_eV": 1797, "eV_Å²": {"r²SCAN": 1340.0, "ZBL": 1480.0}}}}, {"energy_eV": 1000, "area_Å²": {"r²SCAN": 1.5, "LDA": 1.49, "PBE0": 1.5, "ωB97M-V": 1.5, "MP2": 1.5, "CCSD(T)": 1.5, "ZBL": 1.6, "Kr–C": 1.48, "Molière": 1.76}, "formulas'_errors_in_%_of_r²SCAN's_area": {"ZBL": 6.5, "Kr–C": -1.0, "Molière": 17.2}, "nuclear_stopping": {"K on Pt": {"energy_in_the_laboratory_eV": 1200, "eV_Å²": {"r²SCAN": 501.0, "ZBL": 533.0}}, "Pt on K": {"energy_in_the_laboratory_eV": 5990, "eV_Å²": {"r²SCAN": 2500.0, "ZBL": 2660.0}}}}, {"energy_eV": 3000, "area_Å²": {"r²SCAN": 0.782, "LDA": 0.78, "PBE0": 0.782, "ωB97M-V": 0.783, "MP2": 0.782, "CCSD(T)": 0.783, "ZBL": 0.831, "Kr–C": 0.778, "Molière": 0.913}, "formulas'_errors_in_%_of_r²SCAN's_area": {"ZBL": 6.2, "Kr–C": -0.5, "Molière": 16.7}, "nuclear_stopping": {"K on Pt": {"energy_in_the_laboratory_eV": 3601, "eV_Å²": {"r²SCAN": 784.0, "ZBL": 832.0}}, "Pt on K": {"energy_in_the_laboratory_eV": 17969, "eV_Å²": {"r²SCAN": 3910.0, "ZBL": 4150.0}}}}]}, "electronic_states": {"about": "In r²SCAN. The screening is the energy as a share of the bare nuclei's repulsion. The spin is the excess of electrons with one spin over those with the other, or 2S. Where S² is well over S(S + 1), the determinant mixes several spin states, and its spin needn't be the true ground state's. Other methods' spins are given where their lowest configuration's differs. A dipole is positive if the second atom's end is. The next configuration's energy is over the lowest's, and is given only where one that was run lies within 1 eV. It has to differ in its numbers of σ, π, δ or φ electrons, or of doubly filled orbitals.", "values": [{"distance_Å": 0.3, "screening": 0.12, "electrons": "36 σ, 40 π, 17 δ, 4 φ", "spin": 1, "S²": 0.75, "highest_filled_level_eV": -4.41, "dipole_D": 3.78, "next_configuration_eV": 0.62, "starts_tried": 13}, {"distance_Å": 0.35, "screening": 0.0937, "electrons": "36 σ, 40 π, 17 δ, 4 φ", "spin": 1, "S²": 0.75, "highest_filled_level_eV": -4.19, "dipole_D": 3.45, "next_configuration_eV": 0.3, "starts_tried": 15}, {"distance_Å": 0.4, "screening": 0.0739, "electrons": "36 σ, 40 π, 17 δ, 4 φ", "spin": 1, "S²": 0.75, "highest_filled_level_eV": -3.87, "dipole_D": 3.04, "next_configuration_eV": 0.33, "starts_tried": 15}, {"distance_Å": 0.45, "screening": 0.0587, "electrons": "36 σ, 40 π, 17 δ, 4 φ", "spin": 1, "S²": 0.76, "highest_filled_level_eV": -2.69, "dipole_D": 1.56, "next_configuration_eV": 0.96, "starts_tried": 16}, {"distance_Å": 0.5, "screening": 0.0472, "electrons": "36 σ, 41 π, 16 δ, 4 φ", "spin": 1, "S²": 0.76, "highest_filled_level_eV": -2.08, "dipole_D": -0.39, "next_configuration_eV": 0.53, "starts_tried": 11}, {"distance_Å": 0.6, "screening": 0.0316, "electrons": "36 σ, 41 π, 16 δ, 4 φ", "spin": 1, "S²": 0.75, "highest_filled_level_eV": -1.92, "dipole_D": -1.19, "next_configuration_eV": 0.28, "starts_tried": 8}, {"distance_Å": 0.7, "screening": 0.0216, "electrons": "37 σ, 40 π, 16 δ, 4 φ", "spin": 1, "S²": 0.75, "highest_filled_level_eV": -2.74, "dipole_D": -1.66, "starts_tried": 6}, {"distance_Å": 0.8, "screening": 0.0146, "electrons": "37 σ, 40 π, 16 δ, 4 φ", "spin": 1, "S²": 0.75, "highest_filled_level_eV": -3.31, "dipole_D": -0.8, "starts_tried": 6}, {"distance_Å": 0.9, "screening": 0.00987, "electrons": "37 σ, 40 π, 16 δ, 4 φ", "spin": 1, "S²": 0.75, "highest_filled_level_eV": -3.42, "dipole_D": -0.59, "starts_tried": 6}, {"distance_Å": 1.0, "screening": 0.00677, "electrons": "37 σ, 40 π, 16 δ, 4 φ", "spin": 1, "S²": 0.75, "highest_filled_level_eV": -3.47, "dipole_D": -0.9, "starts_tried": 6}, {"distance_Å": 1.1, "screening": 0.00468, "electrons": "37 σ, 40 π, 16 δ, 4 φ", "spin": 1, "S²": 0.75, "highest_filled_level_eV": -3.48, "dipole_D": -1.47, "starts_tried": 6}, {"distance_Å": 1.2, "screening": 0.00322, "electrons": "37 σ, 40 π, 16 δ, 4 φ", "spin": 1, "S²": 0.76, "highest_filled_level_eV": -3.46, "dipole_D": -2.16, "starts_tried": 6}, {"distance_Å": 1.3, "screening": 0.00217, "electrons": "37 σ, 40 π, 16 δ, 4 φ", "spin": 1, "S²": 0.76, "highest_filled_level_eV": -3.45, "dipole_D": -2.87, "starts_tried": 6}, {"distance_Å": 1.4, "screening": 0.00143, "electrons": "37 σ, 40 π, 16 δ, 4 φ", "spin": 1, "S²": 0.76, "highest_filled_level_eV": -3.47, "dipole_D": -3.53, "starts_tried": 6}, {"distance_Å": 1.5, "screening": 0.000899, "electrons": "37 σ, 40 π, 16 δ, 4 φ", "spin": 1, "S²": 0.76, "highest_filled_level_eV": -3.54, "dipole_D": -4.11, "starts_tried": 6}, {"distance_Å": 1.6, "screening": 0.00053, "electrons": "37 σ, 40 π, 16 δ, 4 φ", "spin": 1, "S²": 0.76, "highest_filled_level_eV": -3.66, "dipole_D": -4.61, "starts_tried": 6}, {"distance_Å": 1.8, "screening": 0.000106, "electrons": "37 σ, 40 π, 16 δ, 4 φ", "spin": 1, "S²": 0.76, "highest_filled_level_eV": -3.98, "dipole_D": -5.4, "starts_tried": 9}, {"distance_Å": 2.0, "screening": -8.67e-05, "electrons": "37 σ, 40 π, 16 δ, 4 φ", "spin": 1, "S²": 0.76, "highest_filled_level_eV": -4.28, "dipole_D": -6.07, "starts_tried": 13}, {"distance_Å": 2.2, "screening": -0.000177, "electrons": "37 σ, 40 π, 16 δ, 4 φ", "spin": 1, "S²": 0.75, "highest_filled_level_eV": -4.05, "dipole_D": -6.73, "next_configuration_eV": 0.5, "starts_tried": 16}]}, "convergence_with_the_basis": [{"distance_Å": 0.45, "r²SCAN_eV": {"double_zeta": 2809.7, "triple_zeta": 2783.0, "quadruple_zeta": 2779.7}, "triple_over_quadruple_in_%": 0.1}, {"distance_Å": 0.9, "r²SCAN_eV": {"double_zeta": 240.4, "triple_zeta": 234.0, "quadruple_zeta": 233.1}, "triple_over_quadruple_in_%": 0.4}, {"distance_Å": 1.3, "r²SCAN_eV": {"double_zeta": 37.39, "triple_zeta": 35.7, "quadruple_zeta": 35.48}, "triple_over_quadruple_in_%": 0.6}, {"distance_Å": 1.8, "r²SCAN_eV": {"double_zeta": 1.491, "triple_zeta": 1.257, "quadruple_zeta": 1.217}, "triple_over_quadruple_in_%": 3.2}], "against_VASP": {"about": "How close VASP's PAW files can come. These are other runs than those above: r²SCAN without spin and with Fermi smearing of 0.3 eV, for the pair and its atoms, so that both codes treat spin and occupations alike. The values are free energies. VASP had its PBE-made files, a cubic box of 11 Å and the stated cutoff. Its error is against PySCF with all electrons, and includes those of its frozen cores, its overlapping spheres, its cutoff and its box, and that of PySCF's basis. The box's reached 3.5% in tests with Cs, at 3 eV. VASP's error is given as a percentage only where the all-electron repulsion is over 3 eV. A null is a run that didn't converge or finish, as VASP's may not where its spheres overlap far.", "values": [{"distance_Å": 1.0, "all_electrons_eV": 144.8, "VASP_eV": {"K_pv and Pt at 400 eV": 93.76, "K_sv and Pt_pv at 400 eV": 165.1, "K_sv_GW and Pt_sv_GW at 900 eV": 176.5}, "error_in_%": {"K_pv and Pt at 400 eV": -35.3, "K_sv and Pt_pv at 400 eV": 14.0, "K_sv_GW and Pt_sv_GW at 900 eV": 21.9}}, {"distance_Å": 1.1, "all_electrons_eV": 91.12, "VASP_eV": {"K_pv and Pt at 400 eV": 61.44, "K_sv and Pt_pv at 400 eV": 110.7, "K_sv_GW and Pt_sv_GW at 900 eV": 111.0}, "error_in_%": {"K_pv and Pt at 400 eV": -32.6, "K_sv and Pt_pv at 400 eV": 21.5, "K_sv_GW and Pt_sv_GW at 900 eV": 21.8}}, {"distance_Å": 1.2, "all_electrons_eV": 57.61, "VASP_eV": {"K_pv and Pt at 400 eV": 40.83, "K_sv and Pt_pv at 400 eV": 72.31, "K_sv_GW and Pt_sv_GW at 900 eV": 68.48}, "error_in_%": {"K_pv and Pt at 400 eV": -29.1, "K_sv and Pt_pv at 400 eV": 25.5, "K_sv_GW and Pt_sv_GW at 900 eV": 18.9}}, {"distance_Å": 1.3, "all_electrons_eV": 36.12, "VASP_eV": {"K_pv and Pt at 400 eV": 27.67, "K_sv and Pt_pv at 400 eV": 45.78, "K_sv_GW and Pt_sv_GW at 900 eV": 41.48}, "error_in_%": {"K_pv and Pt at 400 eV": -23.4, "K_sv and Pt_pv at 400 eV": 26.7, "K_sv_GW and Pt_sv_GW at 900 eV": 14.8}}, {"distance_Å": 1.4, "all_electrons_eV": 22.21, "VASP_eV": {"K_pv and Pt at 400 eV": 18.9, "K_sv and Pt_pv at 400 eV": 28.08, "K_sv_GW and Pt_sv_GW at 900 eV": 24.6}, "error_in_%": {"K_pv and Pt at 400 eV": -14.9, "K_sv and Pt_pv at 400 eV": 26.4, "K_sv_GW and Pt_sv_GW at 900 eV": 10.7}}, {"distance_Å": 1.5, "all_electrons_eV": 13.25, "VASP_eV": {"K_pv and Pt at 400 eV": 12.76, "K_sv and Pt_pv at 400 eV": 16.64, "K_sv_GW and Pt_sv_GW at 900 eV": 14.19}, "error_in_%": {"K_pv and Pt at 400 eV": -3.7, "K_sv and Pt_pv at 400 eV": 25.6, "K_sv_GW and Pt_sv_GW at 900 eV": 7.1}}, {"distance_Å": 1.6, "all_electrons_eV": 7.538, "VASP_eV": {"K_pv and Pt at 400 eV": 8.356, "K_sv and Pt_pv at 400 eV": 9.467, "K_sv_GW and Pt_sv_GW at 900 eV": 7.866}, "error_in_%": {"K_pv and Pt at 400 eV": 10.8, "K_sv and Pt_pv at 400 eV": 25.6, "K_sv_GW and Pt_sv_GW at 900 eV": 4.3}}, {"distance_Å": 1.8, "all_electrons_eV": 1.706, "VASP_eV": {"K_pv and Pt at 400 eV": 2.924, "K_sv and Pt_pv at 400 eV": 2.355, "K_sv_GW and Pt_sv_GW at 900 eV": 1.758}}, {"distance_Å": 2.0, "all_electrons_eV": -0.552, "VASP_eV": {"K_pv and Pt at 400 eV": 0.236, "K_sv and Pt_pv at 400 eV": -0.299, "K_sv_GW and Pt_sv_GW at 900 eV": -0.519}}, {"distance_Å": 2.2, "all_electrons_eV": -1.555, "VASP_eV": {"K_pv and Pt at 400 eV": -1.137, "K_sv and Pt_pv at 400 eV": -1.439, "K_sv_GW and Pt_sv_GW at 900 eV": -1.525}}]}, "run_times": ["a free atom's levels in PySCF, in r²SCAN and then Hartree–Fock, to choose its frozen core, 2 runs (1 atoms): 3 to 10 s each on 16 vCPUs (AMD EPYC).", "all-electron runs of a free atom in PySCF: a search of its configurations in r²SCAN, and then LDA, PBE0, ωB97M-V, Hartree–Fock, MP2 and CCSD(T), 2 runs (1 atoms): 12 to 346 s each on 16 vCPUs (AMD EPYC).", "all-electron runs of the pair at each distance in PySCF: a search of its configurations in r²SCAN, and then LDA, PBE0, ωB97M-V, Hartree–Fock, MP2 and CCSD(T) (2 atoms): 4,267 s on 32 vCPUs (AMD EPYC).", "a search of the pair's configurations, in all-electron Hartree–Fock in PySCF (2 atoms): 2,349 s on 16 vCPUs (AMD EPYC).", "all-electron runs of a free atom in PySCF, from each high-spin filling of its s and d orbitals: r²SCAN, LDA, PBE0, ωB97M-V, Hartree–Fock, MP2 and CCSD(T) (1 atoms): 615 s on 16 vCPUs (AMD EPYC).", "all-electron r²SCAN single points without spin in PySCF, of the pair and its atoms (2 atoms): 101 s on 16 vCPUs (AMD EPYC)."]}